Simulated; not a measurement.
{"formula": "Ca3AgGa3", "space_group": "C2/m", "property": "electric field gradients and quadrupole couplings", "method": {"name": "r²SCAN", "program": "dft", "known_error": "In our tests on 74 crystals, 83 quadrupole couplings of various elements lay typically 10% from the measured ones, and within 25% four times in five, though small ones can be far off."}, "notes": ["The gradients are for atoms at rest. Vzz is the tensor's principal value of largest size. A coupling is the size of eQVzz/h, for the isotope's tabulated quadrupole moment Q (Stone, IAEA, INDC(NDS)-0833, 2021). A site's number counts its element's sites in the structure's order."], "caution": "Some of these results are doubtful; see the notes after them.", "structure": {"cell": {"a": 10.858, "b": 4.555, "c": 14.811, "beta": 110.77}, "sites": [["Ca", "4i", 0.0353, 0, 0.3806], ["Ca", "4i", 0.1069, 0, 0.925], ["Ca", "4i", 0.247, 0, 0.2283], ["Ag", "4i", 0.2529, 0, 0.6016], ["Ga", "4i", 0.3726, 0, 0.4583], ["Ga", "4i", 0.3998, 0, 0.9223], ["Ga", "4i", 0.4573, 0, 0.7699]], "relaxed_in": "r²SCAN", "starting_structure": "a calculated one from the Alexandria database"}, "values": {"sites": {"Ca1": {"Vzz_1e21_V_per_m2": 1.25, "asymmetry": 0.08, "isotope": "43Ca", "quadrupole_coupling_size_MHz": 1.24, "highest_NQR_line_MHz": 0.265}, "Ca2": {"Vzz_1e21_V_per_m2": -0.24, "asymmetry": 0.26, "isotope": "43Ca", "quadrupole_coupling_size_MHz": 0.233, "highest_NQR_line_MHz": 0.05}, "Ca3": {"Vzz_1e21_V_per_m2": 0.55, "asymmetry": 0.95, "isotope": "43Ca", "quadrupole_coupling_size_MHz": 0.546, "highest_NQR_line_MHz": 0.106}, "Ag": {"Vzz_1e21_V_per_m2": 5.37, "asymmetry": 0.14}, "Ga1": {"Vzz_1e21_V_per_m2": 5.0, "asymmetry": 0.67, "Vzz_axis": "towards a neighbouring Ag", "isotope": "69Ga", "quadrupole_coupling_size_MHz": 20.7, "highest_NQR_line_MHz": 11.1}, "Ga2": {"Vzz_1e21_V_per_m2": -2.38, "asymmetry": 0.35, "Vzz_axis": "at 19° to its shortest bond (to Ga)", "isotope": "69Ga", "quadrupole_coupling_size_MHz": 9.83, "highest_NQR_line_MHz": 5.01}, "Ga3": {"Vzz_1e21_V_per_m2": -2.81, "asymmetry": 0.58, "Vzz_axis": "along c (towards a neighbouring Ga)", "isotope": "69Ga", "quadrupole_coupling_size_MHz": 11.6, "highest_NQR_line_MHz": 6.13}}}, "ground_state": {"method": "r²SCAN", "program": "dft", "energy_above_hull_meV_per_atom": 29, "magnetic_order": "none"}, "notes_on_the_results": {"notes": ["By Löwdin's projections, Ga1's p orbital along the axis of Vzz holds 0.83 electrons, and the two across it 0.89 each on average; Ga2's p orbital along the axis of Vzz holds 0.80 electrons, and the two across it 0.91 each on average; Ga3's p orbital along the axis of Vzz holds 0.85 electrons, and the two across it 0.91 each on average. These counts move charge from anions to cations, so they compare only between sites with like neighbours, and to about 0.03 electron. In our tests an imbalance of under 0.2 electron followed the gradient poorly.", "At Ca1, Ca2, Ca3 and Ag, a coarser mesh of k-points may change the gradient by up to a quarter, or by 0.04 × 10²¹ V/m² where it is small.", "Where the asymmetry is near 1, Vzz's sign and axis say little."]}, "run_times": {"this_property": ["r²SCAN single point with electric field gradients, 2 runs (14 atoms): 19 s (288 k-points) and 37 s (720 k-points) on 16 vCPUs (AMD EPYC).", "r²SCAN single point (14 atoms, 288 k-points): 24 s on 16 vCPUs (AMD EPYC).", "Together these used 21 vCPU-minutes."]}}